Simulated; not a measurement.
{"step": "CH3C(CH3)O* → CH3CCH3* + O*", "face": "TiN(100)", "about": "Part of a network of reactions for the thermal atomic layer deposition of TiN on itself. The slab was cut from the crystal at rev-vdW-DF2's lattice (a = 4.230 Å), and is 6.4 Å thick, with its lowest 50% of atoms held and N and Ti outermost. In rev-vdW-DF2 it had the lowest surface energy of 6 endings with the film's own formula, of 6 low-index faces that aren't polar, each in its smallest cell. In rev-vdW-DF2's tests of this slab with Cl, CO and an adatom, a finer k-mesh than the energies' moved an energy of adsorption by up to 0.03 eV (1.4%), a wider cell (where the site was the same) by 0.010 eV (0.5%), and more held layers by 0.12 eV (6.2%), where the percentages are of those energies' mean size. Its low work function can bring the program's warning of density in the vacuum, but 7.5 Å more vacuum moved the energies of NH₃, NH₂ and Br by under 0.001 eV (0.1% of their binding). Vibrations are taken on a rigid slab, so by the reduced mass the stretch of a bond to one of its N, other than H's, can be a quarter or more too low.", "method": "Plane-wave PAW DFT in our DFT code. rev-vdW-DF2 made the structures and vibrations, from starts that learned potentials proposed, and r²SCAN+rVV10, optB88-vdW and RPBE are single points on those structures. optB88-vdW is close kin to rev-vdW-DF2, so their agreement shows little, and RPBE has no dispersion, so it binds large fragments too weakly. A star marks what is adsorbed. Each fragment is alone in its cell on a clean face, where a film that grows is crowded and rough. Energies are electronic, with no zero-point energy unless they say so. The slab is Ti48N48, with its lowest 48 atoms held, in a cell of 1.07 nm² by 22.5 Å, with a dipole correction. Its k-mesh is 2×2 shifted for structures and 3×3 for energies, which are extrapolated from a Gaussian smearing of 0.2 eV. Each energy had a search for lower electronic states. rev-vdW-DF2's also tested for a magnet, and the other methods have spin only where it found one. Wavenumbers are with the slab held still, so by the reduced mass the stretch of a bond to one of its atoms is too low, by up to about half where that atom is much the lighter. Reactants and products are each at their lowest found, and apart, from runs that aren't among those timed here. Free molecules and solids were relaxed in rev-vdW-DF2 too, in cells and meshes of their own, and each method has one cutoff for them and the slab. Atoms count as bonded within 1.22 times the sum of their covalent radii plus 0.1 Å, and hollows of different stacking aren't told apart.", "search": "The learned potential PET-MAD began 18 scans and 40 guesses with the bonds half made, and refined the lowest, which it also tried at 24 other places. Another learned potential climbed from 32 copies of the lowest tops. DFT tried 2 of the lowest paths, and a lower one may exist. Moves between sites and conformers are taken to be faster than the step. One calculator jumped between all these structures, which is the likely cause of any warning on its trajectory's energy.", "known_errors": ["Against 15 barriers of small molecules on Ru, Rh, Ir and NiAl, derived from measurements (three are those of functionals that match molecular beams, one of them RPBE), the mean absolute error was 0.41 eV (46% of the mean size) in rev-vdW-DF2, 0.50 (55%) in r²SCAN+rVV10, 0.35 (39%) in optB88-vdW and 0.16 (18%) in RPBE. On average rev-vdW-DF2 put the 7 from the gas 0.56 eV (77%) too low, the 5 splittings on the surface 0.29 eV (31%) too low and the 3 recombinations 0.28 eV (22%) too high. In rev-vdW-DF2, 29 differences between them of over 0.2 eV (0.87 on average) were 58% off, and 86% had the right sign. So rev-vdW-DF2 missed our pass mark (0.2 eV and 25%, with differences under 50% off and 85% right in sign). RPBE met it. Trends between faces are barely tested. No measured case had a halogen, a precursor or a large ligand, or was on Mo or a silicide.", "A random 162 steps were searched again on PET-MAD alone, about three times as hard and from another seed. In rev-vdW-DF2 its top was over 0.1 eV lower (about 14% of a typical barrier) in 24, and that much higher in 11. Only 10 of the lower ones were converged saddles that lead to the products, and those were at most 0.5 eV lower.", "As a test of the program alone, VASP made r²SCAN+rVV10 single points on the same structures for 1099 steps of smaller fragments without spin. Its barriers differed from our DFT code's by a mean 0.004 eV (0.6% of their mean size), and by at most 0.03."], "outcome": "The top is a saddle that was converged on DFT's forces, with a negative curvature along its mode. DFT relaxations from its two sides gave the structures before and after it. Those could stop at 0.05 eV/Å, so either may be a shelf and no true minimum.", "top_above_the_reactants_eV": {"rev-vdW-DF2": 0.82, "r²SCAN+rVV10": 0.85, "optB88-vdW": 0.73, "RPBE": 0.7, "range": "0.15 eV, 19% of their mean size (0.12 eV without RPBE)"}, "top_above_the_free_molecule_eV": {"rev-vdW-DF2": -0.14, "r²SCAN+rVV10": -0.47, "optB88-vdW": -0.41, "RPBE": 0.72, "range": "1.19 eV, 274% of their mean size (0.33 eV without RPBE)", "signs": "differ, but only by RPBE's"}, "reaction_energy_eV": {"rev-vdW-DF2": 0.43, "r²SCAN+rVV10": 0.43, "optB88-vdW": 0.44, "RPBE": 0.46, "range": "0.03 eV, 7% of their mean size (0.01 eV without RPBE)", "signs": "agree"}, "rates": {"about": "By transition-state theory, at kT/h over the highest in free energy of the top and the two sides, with no tunnelling, diffusion or count of equivalent paths. Where two fragments meet, a constant is per site, and is to be multiplied by both coverages. The adsorbate's atoms vibrate harmonically on a rigid slab, with imaginary modes and those under 50 cm⁻¹ raised to that, which understates the entropy of what is loosely bound.", "°C": [200, 300, 400], "forward": {"rev-vdW-DF2_zero_point_change_to_the_top_eV": -0.07, "rev-vdW-DF2_prefactor_over_the_top_at_300_°C_per_s": "1.9e+13", "log10_rate_constant_per_s": {"rev-vdW-DF2": [5.2, 6.7, 7.7], "r²SCAN+rVV10": [4.9, 6.4, 7.5], "optB88-vdW": [6.2, 7.5, 8.4], "RPBE": [6.5, 7.7, 8.6], "range": [1.6, 1.3, 1.1], "range_without_RPBE": [1.3, 1.1, 0.9]}}, "backward": {"rev-vdW-DF2_zero_point_change_to_the_top_eV": -0.07, "rev-vdW-DF2_prefactor_over_the_top_at_300_°C_per_s": "3.7e+13", "log10_rate_constant_per_s": {"rev-vdW-DF2": [10.1, 10.8, 11.3], "r²SCAN+rVV10": [9.8, 10.5, 11.0], "optB88-vdW": [11.1, 11.6, 12.0], "RPBE": [11.6, 12.0, 12.3], "range": [1.8, 1.5, 1.3], "range_without_RPBE": [1.3, 1.1, 1.0]}}, "from_the_gas": {"about": "Of an ideal gas that is trapped at every collision, and then either leaves or takes this step, on 15 sites a nm².", "collisions_per_site_and_s_at_10_Pa": [11000.0, 9600.0, 8900.0], "log10_chance_per_collision": {"rev-vdW-DF2": [-3.5, -3.7, -3.8], "r²SCAN+rVV10": [-0.3, -0.9, -1.4], "optB88-vdW": [-0.7, -1.3, -1.8], "RPBE": [-12.6, -11.2, -10.2], "range": [12.3, 10.3, 8.8], "range_without_RPBE": [3.2, 2.8, 2.4]}}}, "in_rev-vdW-DF2": {"apart": {"CH3C(CH3)O*": "C to 1 Ti; O to 1 Ti", "CH3CCH3*": "C to 1 N and 1 Ti", "O*": "O to 1 Ti"}, "along_the_path": {"before": {"eV_against_the_top_on_the_structures_mesh": -0.84, "parting_C5–O10_Å": 1.45, "bonded": "C to 1 Ti; O to 1 Ti"}, "top": {"eV_against_the_top_on_the_structures_mesh": 0.0, "parting_C5–O10_Å": 2.29, "bonded": "C to 1 Ti; O to 1 Ti"}, "after": {"eV_against_the_top_on_the_structures_mesh": -0.09, "parting_C5–O10_Å": 2.91, "bonded": "C to 1 Ti; O to 1 Ti"}}, "at_the_top": {"bonds_to_the_slab_Å": {"C5–Ti(s)": [2.17], "O10–Ti(s)": [1.69]}, "own_bonds_Å": {"C1–C5": 1.49, "C5–C6": 1.49}, "bader_charge_e": -1.08, "bader_charges_e": {"C1": 0.02, "C5": -0.23, "C6": 0.02, "O10": -0.91}, "work_function_eV": {"clean": 3.17, "with_it": 3.62}, "d_band_centre_of_the_bonded_atoms_when_clean_eV": 0.79, "largest_move_of_a_slab_atom_Å": 0.6, "wavenumbers_cm-1": "235i 84 111 136 176 193 210 241 265 317 467 739 814 853 963 977 1132 1150 1304 1312 1368 1384 1419 1439 2873 2876 2925 2929 2960 2962", "structure_Å": "C1 0.00 0.00 2.95; H2 -0.23 -0.48 3.92; H3 0.41 1.01 3.16; H4 -0.94 0.15 2.40; C5 1.02 -0.73 2.14; C6 2.08 -1.39 2.95; H7 2.85 -0.62 3.16; H8 2.59 -2.20 2.40; H9 1.72 -1.79 3.92; O10 -0.26 -2.64 2.13; Ti(s) 1.28 -0.34 0.02; Ti(s) -0.34 -2.76 0.45"}}, "notes": ["No barrier was sought between the gas and its adsorbed state."], "run_times": ["a search for a fragment's poses with the learned potential PET-MAD (106 atoms): 1,012 s on 16 vCPUs (Intel Xeon).", "a search for a step's saddles with the learned potential PET-MAD (106 atoms): 1,176 s on 16 vCPUs (Intel Xeon).", "rev-vdW-DF2 search for a saddle and its ends in our DFT code, with the learned potential PET-MAD choosing the steps (106 atoms): 718 s on 16 vCPUs (AMD EPYC).", "rev-vdW-DF2 relaxation of a slab in our DFT code (96 atoms): 72 s on 16 vCPUs (Intel Xeon).", "rev-vdW-DF2 single point on a slab in our DFT code, with a search for lower electronic states, 3 runs (96 to 106 atoms): 50 to 918 s each on 16 vCPUs (AMD EPYC, Intel Xeon).", "r²SCAN+rVV10 single point on a slab in our DFT code, with a search for lower electronic states, 2 runs (96 to 106 atoms): 131 to 343 s each on 16 vCPUs (AMD EPYC, Intel Xeon).", "optB88-vdW single point on a slab in our DFT code, with a search for lower electronic states, 2 runs (96 to 106 atoms): 99 to 105 s each on 16 vCPUs (AMD EPYC, Intel Xeon).", "RPBE single point on a slab in our DFT code, with a search for lower electronic states, 2 runs (96 to 106 atoms): 47 to 63 s each on 16 vCPUs (AMD EPYC, Intel Xeon).", "searches for saddles and their ends with a learned potential, and not DFT (106 atoms): 24 s on one shared H100.", "rev-vdW-DF2 force constants of an adsorbate by finite differences in our DFT code, 2 runs (106 atoms): 799 to 856 s each on 16 vCPUs (Intel Xeon)."]}